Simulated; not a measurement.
{"formula": "SmMn7O12", "space_group": "Im-3", "property": "Bader charges", "method": {"name": "r²SCAN+U (U = 1.7 eV on Mn), with Bader's analysis of the density", "program": "our DFT code", "known_error": "In our tests on ten compounds of lanthanides with 4f in the core, our DFT code's charge on the lanthanide was 0.03 to 0.08 e higher than VASP's, and no other element's differed by more."}, "notes": ["A Bader charge is not an oxidation state: in a salt it's usually smaller, and in an alloy it also counts how the atoms share the space.", "Our own script averages the atoms' charges, and gives any maximum of the density on a bond between two like atoms of a non-metal or metalloid to those atoms.", "Electrons between the atoms, as in an electride, count as an atom's unless the density has a maximum there.", "The remaining notes are on the crystal's structure and ground state.", "Sm is calculated as trivalent, with its 4f electrons held in the core, so their moment and levels are left out. Its PAW file is pslibrary's, regenerated with an added f projector that was set by agreement with VASP.", "r²SCAN+U can choose the wrong magnetic order, or give one to a crystal that really has none."], "caution": "The crystal's structure or ground state is in some doubt; see the notes after the results.", "values": {"mean_charges_e": {"Sm": 2.23, "Mn": 1.81, "O": -1.24}, "mean_basin_volumes_Å3": {"Sm": 14.3, "Mn": 8.2, "O": 11.3}}, "structure": {"cell": {"a": 7.451}, "sites": [["Sm", "2a", 0, 0, 0], ["Mn", "6b", 0, 0.5, 0.5], ["Mn", "8c", 0.25, 0.25, 0.25], ["O", "24g", 0, 0.1742, 0.3062]], "relaxed_in": "r²SCAN+U (U = 1.7 eV on Mn)", "starting_structure": "a calculated one from the Open Quantum Materials Database"}, "ground_state": {"method": "r²SCAN+U", "program": "our DFT code", "energy_above_hull_meV_per_atom": 27, "magnetic_order_without_4f_moments": "ferromagnetic", "kind_of_order_is_decided_in_this_method": false}, "notes_on_the_results": {"notes": ["The remaining notes are on the crystal's structure and ground state.", "The Mn ions lie on a symmetry axis and, by a rough count from the net moment, may have their d level partly filled, and no run started from a Jahn–Teller distortion that alternates from ion to ion. So r²SCAN+U could have missed a gap that needs such a distortion, or an order of the orbitals or charges.", "The crystal comes out as a metal with its U, which suits insulators: a U favours moments, and an order of charges or orbitals that would open a gap can be missed."]}, "run_times": {"this_property": ["Our DFT code, r²SCAN+U single point with Bader charges (20 atoms, 8×8×8 k-mesh, spin-polarised): 28 s on 16 vCPUs (AMD EPYC)."]}}